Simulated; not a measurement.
{"formula": "BaCaSn", "space_group": "Pnma", "property": "band gap under pressure", "method": {"name": "r²SCAN, from cells of slightly less and more volume with the shape and atoms relaxed, at 0 K", "program": "dft", "known_error": "In our tests of r²SCAN on nine mostly stiff crystals without moments, the gap's dE/d ln V was on average 1.0 eV from the measured one and its dE/dP 7 meV per GPa, though a soft crystal's error per GPa can be many times that."}, "notes": ["The slopes leave out spin–orbit coupling, which can change them."], "caution": "Some of these results are doubtful; see the notes after them.", "structure": {"cell": {"a": 8.898, "b": 5.318, "c": 9.674}, "sites": [["Ba", "4c", 0.0207, 0.25, 0.1818], ["Ca", "4c", 0.1441, 0.25, 0.5728], ["Sn", "4c", 0.2768, 0.25, 0.8929]], "relaxed_in": "r²SCAN", "starting_structure": "a calculated one from the Materials Project"}, "values": {"gap_slope_with_pressure_meV_per_GPa": -30.8, "gap_slope_with_log_volume_eV": 0.91, "least_direct_gap_slope_with_log_volume_eV": 1.03, "hydrostatic_bulk_modulus_GPa": 29.6}, "ground_state": {"method": "r²SCAN", "program": "dft", "energy_above_hull_meV_per_atom": 0, "band_gap_eV": 0.51, "band_gap_with_spin_orbit_eV": 0.48, "magnetic_order": "none"}, "notes_on_the_results": {"notes": ["With 2% less and more volume (steps of 0.02 in ln V), and the shape and atoms relaxed, the pressure changes by +0.61 and −0.57 GPa, which is a bulk modulus of 29.6 GPa. Each 1% of volume changes a by 0.34%, b by 0.27% and c by 0.38%.", "The r²SCAN gap changes by −19 meV when squeezed and by +18 meV when stretched, so dE/d ln V is 0.91 eV and dE/dP is −30.8 meV per GPa.", "The least direct gap changes by −21 meV when squeezed and by +21 meV when stretched, so its dE/d ln V is 1.03 eV and its dE/dP is −34.8 meV per GPa.", "A slope of under 1 eV in the volume is within the method's error, so even its sign is unsure.", "The remaining notes are on the crystal's structure and ground state.", "At its size, the gap in r²SCAN is typically 20 to 40% too narrow, by our tests, and can be under half the real one."]}, "run_times": {"this_property": ["r²SCAN relaxation in a fixed cell, 6 runs (12 atoms, 90 k-points): from 10 s (2 steps) to 23 s (3 steps) on 16 vCPUs, summing to 98 s.", "r²SCAN single point with band energies, 3 runs (12 atoms, 54 k-points, bands at 53 k-points): 11 to 15 s each on 16 vCPUs (AMD EPYC), summing to 41 s.", "Together these used 37 vCPU-minutes."]}}